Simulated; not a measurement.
{"formula": "NiSeS", "space_group": "P2_13", "property": "refractive index and optical absorption", "method": {"name": "r²SCAN by independent particles, moved to HSE06's gap, without excitons, local fields, phonons or spin–orbit coupling", "program": "dft", "known_error": "We have no test on magnets, and in our tests on 54 other crystals with direct gaps over 1.2 eV, it missed the refractive index measured below the gap by 3% on average."}, "notes": ["HSE06 can open a false gap in a magnetic chalcogenide, pnictide or intermetallic compound of V, Cr, Fe, Co or Ni that is really a metal, or make a real gap far too wide: in one of our tests three times the measured one.", "The onsets share the error of HSE06's gap. In our tests on 44 magnetic insulators of 3d metals, HSE06 missed the measured gap, mostly an edge of absorption, by 0.7 eV on average, and was usually too wide.", "The remaining notes are on the crystal's structure and ground state.", "r²SCAN's large moments can open a gap in a chalcogenide or pnictide of Fe, Co or Ni that is really a metal, as FeSe is, though a real gap may also be over twice as wide.", "r²SCAN can choose the wrong magnetic order, or give one to a crystal that really has none."], "caution": "Some of these results are doubtful; see the notes after them.", "structure": {"cell": {"a": 5.865}, "sites": [["Ni", "4a", 0.0099, 0.0099, 0.0099], ["Se", "4a", 0.388, 0.388, 0.388], ["S", "4a", 0.6079, 0.6079, 0.6079]], "relaxed_in": "r²SCAN", "starting_structure": "a calculated one from the Open Quantum Materials Database"}, "values": {"refractive_index_at_long_wavelengths": 3.33, "electronic_permittivity": 11.1, "refractive_index_at_589_nm": 4.45, "abbe_number": null, "onset_of_direct_absorption_at_1_per_μm_eV": 2.04, "onset_above_band_gap_eV": 0.1, "onset_of_direct_absorption_at_10_per_μm_eV": 2.1, "direct_absorption_at_589_nm_per_μm": 10, "efficiency_of_an_ideal_solar_cell_0.5_μm_thick_by_direct_absorption_percent": 20.6}, "ground_state": {"method": "r²SCAN", "program": "dft", "energy_above_hull_meV_per_atom": 18, "magnetic_order": "antiferromagnetic"}, "notes_on_the_results": {"notes": ["Every transition is moved up by 1.22 eV, which makes the least direct gap 2.04 eV, as in HSE06. The band gap in HSE06 is 1.93 eV, and without phonons nothing is absorbed between the two.", "The transition across r²SCAN's least direct gap is weak: its Kane energy 2|p|²/m is 0.03 eV, as a mean over polarisations. No transition at that point up to 3.0 eV higher has a mean Kane energy of 1 eV. But absorption is strong just above that gap, so the transition across the least direct gap doesn't describe the edge.", "Up to 9 eV, the mean ε₂, smoothed by 0.1 eV, has peaks of 15 at 3.0 eV and 12 at 4.2 eV.", "Light of 589 nm lies above the direct gap, so the index there is the real part of a complex one, which we haven't tested and which can change fast with the wavelength. The mean index rises by 0.4560 from 656 to 486 nm, for an Abbe number of 7.5, which doesn't count, since the crystal absorbs at or near those wavelengths.", "Sunlight (AM1.5G) offers 16.2 mA/cm² above the band gap of 1.93 eV, of which a film 500 nm thick on a mirror, with no reflection at its front, absorbs 13.8 by direct transitions. With only the radiative loss of a perfect absorber with that gap, a film's efficiency would be 20.6%. That is as uncertain as the absorption near the edge.", "The shift exceeds the gap that it corrects, so the strength of the absorption near the edge is uncertain. Where that absorption is strong, the index is uncertain too, even at long wavelengths. In a magnet one shift for all transitions is crude, and those within an ion's own shell, which colour many such crystals, are missing. Its magnetic order, with its orbitals, has less symmetry than the given structure, and so adds to any difference between polarisations. Domains, or warmth, would average that part out.", "The order of its spins splits polarisations that the given structure makes alike, so the spread of the onsets is unsure, and the birefringence may owe something to that order.", "The remaining notes are on the crystal's structure and ground state.", "In its magnetic order, a distortion strains the crystal by up to 0.3% and shifts atoms by up to 0.02 Å, which is averaged out in the structure that is given."]}, "run_times": {"this_property": ["HSE06 single point with band energies (24 atoms, 18 k-points, bands at 13 k-points, spin-polarised): 2.5 min on 16 vCPUs (AMD EPYC).", "r²SCAN single point with independent-particle optics (24 atoms, 216 k-points, 282 bands, k·p interpolation between the k-points, spin-polarised): 4.9 min on 16 vCPUs (AMD EPYC).", "r²SCAN single point with independent-particle optics (24 atoms, 216 k-points, 1 k-point for the optics, 73 empty bands, spin-polarised): 4.5 min on 16 vCPUs (Intel Xeon).", "Together these used 3.2 vCPU-hours."]}}